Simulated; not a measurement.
{"fragment": "O", "formula": "O", "face": "IrAl(110)", "about": "Part of a network of reactions for the thermal atomic layer deposition of IrAl on itself. The slab was cut from the crystal at rev-vdW-DF2's lattice (a = 3.006 Å), and is 6.5 Å thick, with its lowest 50% of atoms held and Al and Ir outermost. In rev-vdW-DF2 it had the lowest surface energy, by only 1 to 3%, of 8 endings of 5 low-index faces that aren't polar, each in its smallest cell, at chemical potentials midway between those of the film's equilibria with its two neighbouring solids. In rev-vdW-DF2's tests of this slab with Cl, CO and an adatom, a finer k-mesh than the energies' moved an energy of adsorption by up to 0.04 eV (2.2%), a wider cell (where the site was the same) by 0.02 eV (1.0%), and more held layers by 0.08 eV (4.1%), where the percentages are of those energies' mean size.", "method": "Plane-wave PAW DFT. rev-vdW-DF2 made the structures and vibrations, from starts that learned potentials proposed, and r²SCAN+rVV10, optB88-vdW and RPBE are single points on those structures. optB88-vdW is close kin to rev-vdW-DF2, so their agreement shows little, and RPBE has no dispersion, so it binds large fragments too weakly. A star marks what is adsorbed. Each fragment is alone in its cell on a clean face, where a film that grows is crowded and rough. Energies are electronic, with no zero-point energy unless they say so. The slab is Al32Ir32, with its lowest 32 atoms held, in a cell of 1.02 nm² by 20 Å, with a dipole correction. Its k-mesh is 2×2 shifted for structures and 3×3 for energies, which are extrapolated from a Gaussian smearing of 0.2 eV. Each energy had a search for lower electronic states. rev-vdW-DF2's also tested for a magnet, and the other methods have spin only where it found one. Free molecules and solids were relaxed in rev-vdW-DF2 too, in cells and meshes of their own, and each method has one cutoff for them and the slab. Atoms count as bonded within 1.22 times the sum of their covalent radii plus 0.1 Å, and hollows of different stacking aren't told apart. Wavenumbers are with the slab held still, so by the reduced mass the stretch of a bond to one of its atoms is too low, by up to about half where that atom is much the lighter.", "search": "The learned potential PET-MAD relaxed 32 starts, which were made by docking it at random sites. Another learned potential relaxed 48 more starts. DFT relaxed 2 of the proposed structures.", "known_errors": ["Against 9 binding energies of H, O and small molecules on Ru, Rh and Ir, derived from measurements, the mean absolute error was 0.33 eV (29% of the mean size) in rev-vdW-DF2, 0.49 (43%) in r²SCAN+rVV10, 0.33 (29%) in optB88-vdW and 0.29 (25%) in RPBE. In rev-vdW-DF2, all of them were too strong. RPBE's error is mostly that of NH₃ and two alkanes, which it binds too weakly or not at all. In rev-vdW-DF2, 7 differences between them of over 0.2 eV (0.61 on average) were 25% off, and 100% had the right sign. So rev-vdW-DF2 missed our pass mark (0.2 eV and 25%, with differences under 50% off and 85% right in sign). Trends between faces are barely tested. No measured case had a halogen, a precursor or a large ligand, or was on Mo or a compound.", "A random 75 early fragments were searched again, about three times as hard and from another seed. In rev-vdW-DF2 that found a state over 0.1 eV lower (3% of a mean formation energy) in 6 of them, by at most 0.8 eV. The larger ones among them had had about 50 to 65 starts on PET-MAD, where later ones have 112."], "formation_energy_eV": {"reaction": "H2O(g) → O* + H2(g)", "rev-vdW-DF2": -0.37, "r²SCAN+rVV10": -0.36, "optB88-vdW": -0.53, "RPBE": 0.08, "range": "0.61 eV, 182% of their mean size (0.17 eV without RPBE)", "signs": "differ, but only by RPBE's"}, "in_rev-vdW-DF2": {"bonded": "O to 2 Al and 1 Ir", "bonds_to_the_slab_Å": {"O1–Al(s)": [1.83, 1.83], "O1–Ir(s)": [2.2]}, "bader_charge_e": -1.44, "work_function_eV": {"clean": 5.22, "with_it": 5.27}, "d_band_centre_of_the_bonded_atoms_when_clean_eV": -1.69, "largest_move_of_a_slab_atom_Å": 0.15, "wavenumbers_cm-1": "259 436 493", "poses_and_their_eV_above_it_on_the_structures_mesh": [["O to 2 Al and 1 Ir", 0.0], ["O to 1 Al and 2 Ir", 0.52]], "structure_Å": "O1 0.00 0.00 1.02; Al(s) 0.46 1.51 0.09; Al(s) -1.27 -0.94 0.09; Ir(s) 1.45 -1.02 -0.27"}, "run_times": ["a search for a fragment's poses with the learned potential PET-MAD (65 atoms): 32 s on 16 vCPUs (AMD EPYC).", "relaxations with a learned potential, and not DFT (65 atoms): 7 s on one shared H100.", "rev-vdW-DF2 relaxation of a slab, 3 runs (64 to 65 atoms): 18 to 36 s each on 16 vCPUs (AMD EPYC).", "rev-vdW-DF2 single point on a slab, with a search for lower electronic states, 3 runs (64 to 65 atoms): 11 to 136 s each on 16 vCPUs (AMD EPYC).", "r²SCAN+rVV10 single point on a slab, with a search for lower electronic states, 2 runs (64 to 65 atoms): 68 to 76 s each on 16 vCPUs (AMD EPYC).", "optB88-vdW single point on a slab, with a search for lower electronic states, 2 runs (64 to 65 atoms): 19 to 20 s each on 16 vCPUs (AMD EPYC).", "RPBE single point on a slab, with a search for lower electronic states, 2 runs (64 to 65 atoms): 17 to 18 s each on 16 vCPUs (AMD EPYC).", "rev-vdW-DF2 force constants of an adsorbate by finite differences in the DFT code (65 atoms): 37 s on 16 vCPUs (AMD EPYC)."]}